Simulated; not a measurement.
{"formula": "K4Sc3US8", "space_group": "R-3m", "property": "band gap", "method": {"name": "HSE06, without phonons or spin–orbit coupling", "program": "dft", "known_error": "We have no test on such magnets, and in our tests on four magnetic dioxides of actinides HSE06 missed the measured gap by 0.3 eV on average."}, "notes": ["Whether the gap is direct is left open, since the calculated cell is nearly 4 copies of a smaller one, whose bands it folds together.", "HSE06 with spin–orbit coupling isn't set up here for magnets.", "Spin–orbit coupling, which is left out, splits a partly filled f shell, and may change this gap markedly.", "The remaining notes are on the crystal's structure and ground state.", "A partly filled 5f shell has several states in r²SCAN, and a calculation can end in one that is up to 0.1 eV per atom above the lowest, with another gap and another ranking of the magnetic orders.", "The ground state's moments on uranium are the spins alone, without the orbital moments that spin–orbit coupling brings. The real moments on uranium, and their order, may be quite different, or they may vanish.", "r²SCAN puts the filled 5f levels of uranium too high and the empty ones too low, which can close a gap, and then makes its magnetic order unreliable.", "r²SCAN can give a metal moments that are too large, or that the real one lacks, and can choose the wrong order."], "caution": "The crystal's structure or ground state is in some doubt; see the notes after the results.", "values": {"band_gap_eV": 0.46, "gap_type": null, "least_direct_gap_eV": null, "band_gap_with_spin_orbit_eV": null}, "structure": {"cell": {"a": 7.814, "c": 21.868}, "sites": [["K", "3a", 0, 0, 0], ["K", "9e", 0.5, 0, 0], ["Sc", "9d", 0.5, 0, 0.5], ["U", "3b", 0, 0, 0.5], ["S", "6c", 0, 0, 0.2307], ["S", "18h", 0.1595, 0.8405, 0.1007]], "relaxed_in": "r²SCAN", "starting_structure": "a calculated one from the Alexandria database"}, "ground_state": {"method": "r²SCAN", "program": "dft", "energy_above_hull_meV_per_atom": 18, "band_gap_eV": 0.0, "band_gap_with_spin_orbit_eV": 0.0, "magnetic_order": "ferromagnetic", "kind_of_order_is_decided_in_this_method": false}, "notes_on_the_results": {"notes": ["The remaining notes are on the crystal's structure and ground state.", "The magnetic order is undecided, since the lowest states are too close to rank with confidence.", "The ground state's bands, in r²SCAN, touch or overlap only slightly, and that functional can close a real gap.", "Spin–orbit coupling takes the ground state's density of states at the Fermi level from 0.08 to 0.10 per eV per atom."]}, "run_times": {"this_property": ["HSE06 single point with band energies, 2 runs (16 atoms, 50 k-points, spin-polarised): 7.9 min (bands at 5 k-points) and 9.7 min (bands at 3 k-points) on 16 vCPUs (Intel Xeon).", "HSE06 single point with band energies (16 atoms, 50 k-points, bands at 5 k-points, spin-polarised): 3.4 min on 32 vCPUs (Intel Xeon).", "PBEsol+U single point, 2 runs (16 atoms, 2×2×2 k-mesh, spin-polarised): 12 to 16 s each on 4 vCPUs (Intel Xeon).", "PBEsol+U search for the lowest filling of the orbitals (16 atoms, 2×2×2 k-mesh, spin-polarised, light settings): 36 s on 4 vCPUs (Intel Xeon).", "Together these used 6.6 vCPU-hours."]}}